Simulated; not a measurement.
{"material": "amorphous SiO₂/largely crystalline HfO₂ with an oxide layer of 50% Li and 50% Ta", "family": "dipole layers between amorphous silica and largely crystalline hafnia", "design": {"dopant": "Li", "codopant": "Ta", "share": 50}, "added_cations_1e14_per_cm2": {"Li": 3.63, "Ta": 3.63}, "method": "Learned potentials made this structure. NEP89 quenched the two films, and PET-MAD relaxed them, and then, with every mass set to 25 u, melted the middle of the stack at 5000 K, held it at 3200 K for 4.5 ps, cooled it to 1400 K in 9 ps and then to 100 K, and relaxed it. r²SCAN at 500 eV (PAW, Γ point, dipole correction) then relaxed it for up to 12 steps, towards 0.12 eV/Å. Atoms tagged 0 stayed where the potentials put them, and those tagged 2 moved as one body. The undoped stacks' and crystalline oxides' values were calculated beforehand in the DFT code, with the same PAW files. A threshold shift is the vacuum step of a blank, which is the same stack with a layer of HfO₂, less this stack's.", "check_against_measurements": "This method missed its check: for six elements, differences between mean shifts were 0.32 V off, where 0.25 was allowed and predicting no change gives 0.44. That supports a large change's direction, and not its size. The other quantities are unchecked. No measured shift was compared for Li.", "limits": "There is no silicon channel, gate metal or fixed charge, and the layer was put at the interface by hand. The potentials have no explicit long-range electrostatics. PET-MAD's energies favour large dipoles more than r²SCAN's do, so it probably exaggerates differences between layers. The slab's free faces can set its gap. The melt's height is fixed by an assumed volume for each oxide, which the added thickness mostly repeats.", "note": "This is one small glass. Its step scatters from glass to glass by 0.6 to 1.2 V, depending on the layer, so only the mean of many is a prediction. A state's shares are as the DFT code divides it among the atoms, and another division would give other shares.", "zero_of_the_shifts": "The blank only adds HfO₂ to HfO₂, which should shift nothing, yet its vacuum step lies 0.26 ± 0.05 V from that of the stack with no layer, for an unknown cause. So the zero of these shifts is unsure by about that much, and those from the blank were mostly more negative than the measured ones.", "threshold_shift_of_all_cells_V": {"mean": -0.584, "standard_error": 0.069, "cells": 128, "mean_from_the_stack_with_no_layer": -0.319}, "r2SCAN": {"vacuum_step_hafnia_less_silica_eV": -1.643, "slab_gap_eV": 3.837, "highest_filled_state_shares": {"O": 0.94, "Si": 0.03, "Hf": 0.0, "Ta": 0.0, "Li": 0.02}, "lowest_empty_state_shares": {"O": 0.4, "Si": 0.0, "Hf": 0.6, "Ta": 0.0, "Li": 0.0}, "threshold_shift_V": 0.018, "largest_force_left_eV_per_angstrom": 0.095, "dopants": {"Li": {"effective_coordination_number": 3.28, "oxygen_bond_angstrom": 1.971, "share_of_its_oxygens_on_Si": 0.57, "share_of_its_oxygens_on_Hf": 0.43}, "Ta": {"effective_coordination_number": 4.93, "oxygen_bond_angstrom": 1.932, "share_of_its_oxygens_on_Si": 0.3, "share_of_its_oxygens_on_Hf": 0.55}}, "Si_O_Si_bridges": 43, "oxygens_on_one_Si": 11, "O_O_bonds": 0}, "structure_from_the_learned_potentials": {"cell_angstrom": [10.5, 10.5, 29.0], "elements": "O Si O O O O O O O O O O O Si Si Si O O Si Si O O O O Si Si O Si Si O Si O Si O O O O Si O Si Si O O O Si O O O O O Si O O O O O O O Si O Si O Si O O Si Si Si Si O O O O Hf O O O Hf O O O Hf O O Hf O O Hf Hf O O Hf O O O O Hf O O O O Hf Hf O Hf O Hf Hf O Hf O O O Hf O O Hf O O Hf O O O Hf Hf O Hf O O O O Hf Hf O O Hf O O O O O Hf O O O Ta O O O Ta O Li O O Li O Li Ta Ta O O Li O O", "tags": "10011000111011110011001000001110011011000111110101101001111000011100110012112122211122112221111112212122222121121222112122112111221221122111222111111111111111111111", "positions_angstrom": [[8.404, 7.716, 14.992], [8.002, 7.991, 6.251], [7.133, 3.147, 7.622], [7.937, 6.491, 9.528], [1.125, 6.957, 10.63], [8.863, 3.274, 5.714], [6.727, 7.056, 5.864], [1.797, 2.548, 8.701], [9.696, 6.111, 11.642], [5.179, 6.924, 17.692], [2.859, 8.178, 9.486], [3.029, 1.208, 6.787], [0.856, 9.251, 11.465], [7.53, 9.08, 15.025], [8.874, 0.995, 13.553], [3.922, 0.232, 12.071], [7.755, 9.486, 5.589], [6.931, 1.698, 5.365], [6.23, 4.757, 12.321], [9.968, 7.351, 14.735], [6.109, 5.636, 7.997], [7.339, 0.576, 7.725], [1.515, 4.816, 12.192], [2.779, 5.827, 8.602], [5.842, 5.8, 6.41], [6.678, 1.872, 8.492], [9.803, 2.257, 8.17], [6.895, 0.259, 6.166], [4.34, 8.801, 9.622], [9.318, 7.375, 18.014], [10.446, 4.672, 11.683], [10.271, 7.116, 8.382], [10.006, 3.238, 6.851], [2.416, 0.805, 11.832], [5.079, 1.347, 11.857], [5.298, 10.439, 6.169], [6.102, 5.387, 10.82], [6.62, 1.776, 11.615], [10.113, 4.796, 7.297], [2.876, 5.554, 7.003], [8.895, 7.682, 9.04], [7.026, 1.845, 10.042], [7.737, 0.904, 12.386], [4.399, 9.576, 11.022], [10.432, 7.677, 11.578], [10.369, 0.807, 12.915], [8.03, 8.326, 7.835], [3.537, 6.094, 11.031], [1.516, 6.285, 6.418], [6.853, 9.338, 16.422], [0.84, 0.34, 11.7], [4.183, 9.732, 8.334], [8.614, 10.236, 14.567], [0.881, 2.665, 6.202], [4.234, 6.1, 6.279], [9.397, 8.414, 10.386], [5.176, 6.699, 15.001], [10.441, 7.846, 13.246], [2.529, 6.663, 9.949], [3.01, 3.944, 6.809], [10.464, 6.344, 6.958], [6.355, 4.455, 5.594], [4.367, 0.51, 7.372], [0.038, 3.794, 10.283], [0.306, 1.086, 10.33], [6.354, 6.276, 9.486], [2.219, 2.569, 7.121], [7.271, 3.165, 6.009], [0.341, 2.444, 9.449], [5.497, 7.678, 9.542], [9.401, 7.14, 5.952], [5.075, 1.674, 8.275], [7.42, 2.13, 19.92], [9.164, 10.098, 23.207], [3.959, 1.945, 20.021], [2.019, 9.745, 17.798], [5.664, 8.635, 21.814], [9.284, 6.117, 19.532], [2.164, 0.858, 21.627], [2.165, 3.383, 21.816], [7.415, 0.892, 23.583], [5.669, 5.388, 16.352], [9.655, 3.764, 12.737], [4.703, 4.713, 12.95], [7.413, 7.516, 22.104], [3.913, 6.143, 23.575], [3.307, 7.477, 13.307], [3.951, 3.274, 18.463], [2.165, 10.1, 23.208], [3.916, 8.95, 23.635], [9.162, 0.852, 21.624], [5.797, 0.68, 19.527], [5.647, 1.98, 17.965], [0.4, 9.922, 19.646], [2.233, 2.063, 18.085], [7.377, 6.886, 19.943], [7.453, 3.112, 17.975], [3.915, 0.892, 23.579], [2.165, 8.633, 21.816], [7.422, 10.044, 19.368], [5.665, 6.109, 21.622], [2.127, 5.942, 19.481], [3.914, 2.268, 22.108], [9.164, 3.378, 21.819], [5.664, 4.852, 23.204], [7.411, 3.702, 23.634], [3.913, 7.519, 22.105], [0.31, 3.335, 18.342], [7.413, 8.95, 23.63], [3.679, 8.47, 17.921], [3.877, 4.787, 19.781], [0.416, 3.699, 23.634], [4.206, 4.081, 16.49], [5.665, 10.101, 23.207], [9.166, 8.629, 21.816], [0.412, 6.14, 23.584], [9.213, 0.536, 19.405], [3.867, 7.368, 19.917], [9.168, 6.102, 21.623], [2.143, 0.558, 19.417], [2.159, 6.107, 21.625], [3.915, 3.702, 23.633], [9.139, 1.945, 17.857], [8.707, 4.296, 14.38], [0.414, 7.513, 22.109], [2.169, 4.467, 17.903], [5.513, 6.131, 19.558], [4.134, 10.015, 19.169], [0.415, 8.949, 23.635], [7.414, 6.143, 23.575], [0.375, 3.53, 16.314], [2.164, 4.851, 23.207], [7.413, 2.265, 22.109], [0.485, 7.305, 19.948], [6.016, 4.552, 18.409], [0.415, 2.264, 22.108], [5.664, 3.384, 21.813], [6.355, 8.926, 13.862], [0.47, 4.797, 19.741], [0.376, 1.963, 19.909], [5.667, 0.858, 21.626], [9.164, 4.85, 23.207], [0.412, 0.89, 23.579], [9.968, 5.735, 14.874], [2.081, 7.238, 17.914], [4.612, 8.412, 14.383], [8.886, 4.422, 18.518], [3.931, 9.045, 15.996], [9.574, 9.958, 17.554], [3.075, 5.645, 12.869], [2.634, 2.247, 15.125], [7.818, 8.804, 17.863], [7.303, 4.185, 16.136], [0.353, 8.114, 15.926], [9.186, 0.835, 16.197], [3.936, 10.139, 13.574], [3.15, 0.478, 15.141], [0.321, 8.569, 17.816], [2.203, 3.799, 15.87], [8.739, 2.218, 14.608], [2.421, 5.175, 14.639], [1.071, 8.922, 9.615], [6.75, 3.251, 12.184], [7.224, 5.313, 13.459]]}, "structure_after_r2SCAN": {"cell_angstrom": [10.5, 10.5, 29.0], "elements": "O Si O O O O O O O O O O O Si Si Si O O Si Si O O O O Si Si O Si Si O Si O Si O O O O Si O Si Si O O O Si O O O O O Si O O O O O O O Si O Si O Si O O Si Si Si Si O O O O Hf O O O Hf O O O Hf O O Hf O O Hf Hf O O Hf O O O O Hf O O O O Hf Hf O Hf O Hf Hf O Hf O O O Hf O O Hf O O Hf O O O Hf Hf O Hf O O O O Hf Hf O O Hf O O O O O Hf O O O Ta O O O Ta O Li O O Li O Li Ta Ta O O Li O O", "tags": "10011000111011110011001000001110011011000111110101101001111000011100110012112122211122112221111112212122222121121222112122112111221221122111222111111111111111111111", "positions_angstrom": [[8.354, 7.674, 14.98], [8.002, 7.991, 6.251], [7.133, 3.147, 7.622], [7.954, 6.475, 9.517], [1.146, 6.969, 10.625], [8.863, 3.274, 5.714], [6.727, 7.056, 5.864], [1.797, 2.548, 8.701], [9.719, 6.09, 11.611], [5.136, 6.797, 17.519], [2.901, 8.161, 9.517], [3.029, 1.208, 6.787], [0.86, 9.24, 11.452], [7.474, 9.028, 14.875], [8.89, 0.941, 13.485], [3.941, 0.239, 12.035], [7.755, 9.486, 5.589], [6.931, 1.698, 5.365], [6.235, 4.73, 12.303], [9.915, 7.309, 14.698], [6.109, 5.636, 7.997], [7.339, 0.576, 7.725], [1.53, 4.781, 12.135], [2.779, 5.827, 8.602], [5.842, 5.8, 6.41], [6.678, 1.872, 8.492], [9.803, 2.257, 8.17], [6.895, 0.259, 6.166], [4.374, 8.799, 9.614], [9.25, 7.214, 17.828], [10.461, 4.652, 11.642], [10.271, 7.116, 8.382], [10.006, 3.238, 6.851], [2.438, 0.795, 11.764], [5.097, 1.364, 11.876], [5.298, 10.439, 6.169], [6.119, 5.36, 10.806], [6.639, 1.771, 11.604], [10.113, 4.796, 7.297], [2.876, 5.554, 7.003], [8.895, 7.682, 9.04], [7.022, 1.865, 10.036], [7.768, 0.866, 12.309], [4.459, 9.594, 10.999], [10.427, 7.664, 11.571], [10.407, 0.782, 12.905], [8.03, 8.326, 7.835], [3.569, 6.04, 11.011], [1.516, 6.285, 6.418], [6.727, 9.346, 16.229], [0.858, 0.329, 11.668], [4.183, 9.732, 8.334], [8.596, 10.152, 14.448], [0.881, 2.665, 6.202], [4.234, 6.1, 6.279], [9.394, 8.404, 10.391], [5.102, 6.615, 14.867], [10.381, 7.845, 13.225], [2.552, 6.646, 9.957], [3.01, 3.944, 6.809], [10.464, 6.344, 6.958], [6.355, 4.455, 5.594], [4.367, 0.51, 7.372], [0.028, 3.808, 10.232], [0.297, 1.097, 10.329], [6.371, 6.266, 9.481], [2.219, 2.569, 7.121], [7.271, 3.165, 6.009], [0.341, 2.442, 9.436], [5.534, 7.679, 9.543], [9.401, 7.14, 5.952], [5.075, 1.674, 8.275], [7.365, 1.992, 19.744], [9.115, 9.969, 23.022], [3.897, 1.826, 19.841], [1.964, 9.601, 17.681], [5.614, 8.505, 21.629], [9.206, 5.98, 19.342], [2.115, 0.728, 21.442], [2.116, 3.253, 21.63], [7.365, 0.762, 23.398], [5.612, 5.267, 16.167], [9.676, 3.725, 12.687], [4.709, 4.633, 12.921], [7.364, 7.386, 21.918], [3.863, 6.013, 23.39], [3.264, 7.449, 13.226], [3.914, 3.144, 18.285], [2.115, 9.97, 23.023], [3.866, 8.821, 23.45], [9.113, 0.722, 21.439], [5.746, 0.551, 19.351], [5.591, 1.849, 17.786], [0.347, 9.805, 19.513], [2.224, 1.912, 17.858], [7.322, 6.76, 19.769], [7.39, 2.963, 17.766], [3.865, 0.763, 23.394], [2.115, 8.503, 21.631], [7.356, 9.91, 19.2], [5.616, 5.979, 21.437], [2.085, 5.791, 19.304], [3.865, 2.138, 21.923], [9.115, 3.248, 21.634], [5.615, 4.722, 23.019], [7.362, 3.572, 23.449], [3.863, 7.389, 21.92], [0.22, 3.224, 18.18], [7.364, 8.82, 23.445], [3.62, 8.336, 17.783], [3.832, 4.662, 19.602], [0.366, 3.57, 23.449], [4.152, 3.955, 16.325], [5.616, 9.971, 23.022], [9.116, 8.5, 21.631], [0.362, 6.011, 23.399], [9.144, 0.407, 19.241], [3.824, 7.236, 19.747], [9.118, 5.972, 21.438], [2.104, 0.453, 19.234], [2.109, 5.977, 21.44], [3.865, 3.572, 23.448], [9.088, 1.81, 17.689], [8.7, 4.224, 14.312], [0.364, 7.383, 21.924], [2.105, 4.315, 17.766], [5.469, 5.998, 19.37], [4.093, 9.891, 19.015], [0.365, 8.819, 23.45], [7.364, 6.014, 23.39], [0.3, 3.428, 16.156], [2.114, 4.721, 23.022], [7.364, 2.135, 21.924], [0.419, 7.204, 19.736], [5.969, 4.41, 18.244], [0.365, 2.134, 21.923], [5.615, 3.255, 21.628], [6.343, 8.807, 13.685], [0.402, 4.691, 19.573], [0.35, 1.845, 19.722], [5.617, 0.729, 21.441], [9.115, 4.72, 23.022], [0.363, 0.76, 23.394], [9.915, 5.694, 14.819], [2.042, 7.089, 17.76], [4.592, 8.365, 14.283], [8.813, 4.271, 18.364], [3.863, 8.953, 15.89], [9.484, 9.799, 17.463], [3.089, 5.597, 12.833], [2.55, 2.153, 14.889], [7.762, 8.721, 17.628], [7.248, 4.062, 15.991], [0.328, 8.043, 15.867], [9.148, 0.67, 16.089], [3.929, 10.11, 13.523], [3.05, 0.372, 15.056], [0.268, 8.423, 17.776], [2.143, 3.666, 15.721], [8.721, 2.141, 14.553], [2.367, 5.115, 14.584], [1.086, 8.808, 9.619], [6.805, 3.233, 12.206], [7.22, 5.31, 13.443]]}, "run_times": ["melt and quench of 2 cells with the learned potential PET-MAD, 64 runs (164 atoms): 1,994 to 6,087 s each on 4 vCPUs (AMD EPYC, Intel Xeon).", "r²SCAN relaxation, 128 runs (164 atoms): 133 to 857 s each on 16 vCPUs (AMD EPYC, Intel Xeon).", "HSE06 single point, 4 runs (164 atoms): 592 to 781 s each on 16 vCPUs (AMD EPYC, Intel Xeon)."]}